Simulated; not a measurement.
{"formula": "InAs", "space_group": "F-43m", "property": "relaxed structure and ground state", "method": {"name": "AM05", "program": "VASP 6.6.1", "in_general": "The crystal is relaxed with density functional theory in VASP, a plane-wave PAW code, using AM05, a GGA functional, with spin. DFT starts from a learned potential's guess (PET-MAD or PET-OMat) where that lies near the starting structure, and from the starting structure too where the guess goes far. A few collinear magnetic orders are tried wherever a moment survives, and the relaxation keeps the starting symmetry unless such an order lowers it. All this is at 0 K, for perfectly ordered crystals, without zero-point energy, spin–orbit coupling, a Hubbard U or long-range dispersion forces. VASP gives the energies, forces and stresses, and our own optimiser moves the atoms and the cell, with the stress corrected for the finite cutoff."}, "structure": {"cell": {"a": 6.1}, "sites": [["In", "4a", 0, 0, 0], ["As", "4c", 0.25, 0.25, 0.25]], "relaxed_in": "AM05", "starting_structure": "a measured one from the Crystallography Open Database", "before_relaxation": {"space_group": "F-43m", "cell": {"a": 6.048}, "sites": [["In", "4a", 0, 0, 0], ["As", "4c", 0.25, 0.25, 0.25]]}}, "values": {"volume_Å3_per_atom": 28.37, "density_g_per_cm3": 5.55, "formation_energy_eV_per_atom": -0.219, "band_gap_eV": 0.0, "magnetic_order": "none"}, "measured": ["Measured at an unlisted temperature: a = 6.048 Å (Iandelli, Gazzetta Chimica Italiana 71, 58, 1941; COD 1537448). Cells that old were often given in kX units, and so may be 0.2% too short. The relaxed volume is 2.6% larger."], "notes_on_the_results": {"notes": ["Relaxed InAs: space group F-43m, 2 atoms in the primitive cell, 28.37 Å³ per atom, 5.55 g/cm³", "Neighbours: In has 4 As at 2.64 Å [InAs₄ tetrahedron]. As has 4 In at 2.64 Å.", "Formation energy: −0.219 eV per atom, from tetragonal In (space group I4/mmm) and grey As (space group R-3m).", "Magnetism: no moments survive from a start with parallel spins.", "Band gap (AM05): none, or under 0.05 eV, as the valence and conduction bands touch or nearly do. The density of states at the Fermi level, averaged over about 0.1 eV, is under 0.02 per eV per atom."]}, "run_times": {"this_calculation": ["The learned potential PET-MAD, first guess at the structure, which DFT may not use (2 atoms): 10 s on 4 vCPUs (AMD EPYC).", "VASP, AM05 single point (2 atoms, 5×5×5 k-mesh, spin-polarised, light settings): 14 s on 16 vCPUs (AMD EPYC).", "The learned potential PET-OMat, finite-difference Hessian to precondition DFT's relaxation, 2 runs (2 atoms): 8 to 9 s each on 4 vCPUs.", "VASP, AM05 relaxation, 2 runs (2 atoms, 3 steps): 27 s (1,024 k-points) and 61 s (2,000 k-points) on 16 vCPUs (AMD EPYC).", "VASP, AM05 single point with band energies (2 atoms, 9×9×9 k-mesh, bands at 302 k-points): 38 s on 16 vCPUs (AMD EPYC).", "Together these used 39 vCPU-minutes."]}}